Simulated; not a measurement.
{"formula": "SrCaRhZn", "space_group": "R3m", "property": "electric field gradients and quadrupole couplings", "method": {"name": "r²SCAN+rVV10", "program": "dft", "known_error": "In our tests on 74 crystals, 83 quadrupole couplings of various elements lay typically 10% from the measured ones, and within 25% four times in five, though small ones can be far off."}, "notes": ["The gradients are for atoms at rest. Vzz is the tensor's principal value of largest size. A coupling is the size of eQVzz/h, for the isotope's tabulated quadrupole moment Q (Stone, IAEA, INDC(NDS)-0833, 2021)."], "caution": "Some of these results are doubtful; see the notes after them.", "structure": {"cell": {"a": 4.274, "c": 22.479}, "sites": [["Sr", "3a", 0, 0, 0], ["Ca", "3a", 0, 0, 0.1713], ["Rh", "3a", 0, 0, 0.424], ["Zn", "3a", 0, 0, 0.7586]], "relaxed_in": "r²SCAN+rVV10", "starting_structure": "a calculated one from the Alexandria database"}, "values": {"sites": {"Sr": {"Vzz_1e21_V_per_m2": -1.33, "asymmetry": 0.0, "isotope": "87Sr", "quadrupole_coupling_size_MHz": 9.84, "highest_NQR_line_MHz": 1.64}, "Ca": {"Vzz_1e21_V_per_m2": 0.04}, "Rh": {"Vzz_1e21_V_per_m2": 3.59, "asymmetry": 0.0}, "Zn": {"Vzz_1e21_V_per_m2": 7.79, "asymmetry": 0.0, "Vzz_axis": "along c", "isotope": "67Zn", "quadrupole_coupling_size_MHz": 23.0, "highest_NQR_line_MHz": 6.89}}}, "ground_state": {"method": "r²SCAN+rVV10", "program": "dft", "energy_above_hull_meV_per_atom": 30, "magnetic_order": "none"}, "notes_on_the_results": {"notes": ["At Sr, Ca and Rh, a coarser mesh of k-points may change the gradient by up to a quarter, or by 0.04 × 10²¹ V/m² where it is small.", "At Ca the asymmetry comes out as 0.00, and 43Ca's coupling and highest NQR line as 0.038 and 0.008 MHz. Only Vzz is given as a value, and it shows only that the gradient is near zero, since in a metal so small a one may be mostly the k-mesh's noise."]}, "run_times": {"this_property": ["r²SCAN+rVV10 single point with electric field gradients, 2 runs (4 atoms): 14 s (4,000 k-points) and 27 s (8,788 k-points) on 16 vCPUs (AMD EPYC)."]}}